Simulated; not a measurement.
{"material": "amorphous Si₉₅Na₅ oxide", "family": "silicate glasses and oxynitrides", "design": {"base": "Si", "second": "Na", "second_percent": 5, "third": null, "third_percent": 0, "fourth": null, "fourth_percent": 0, "nitrogen": 0}, "nominal_atomic_percent": {"Na": 1.71, "O": 65.81, "Si": 32.48}, "method": "One cell of this glass, which learned potentials quenched from the melt and DFT then relaxed. One cell's values scatter about the glass's. Springs kept the hot anions from pairing. So fast a quench leaves more disorder than a real glass has, and the composition may really crystallise or unmix. VASP then calculated the cells in r²SCAN+rVV10 at one k-point, without spin. A cell counts as relaxed if no force is over 0.15 eV/Å. A learned potential proposes how the ions follow a strain or a field, and directions in which it slides are pinned. That can leave one cell's modulus a fifth too high. The moduli are Voigt's averages, an upper bound. Neighbours are counted within 1.32 times the cation's usual distance to its three nearest anions, and their means are over the cations. The mean bond length averages each kind of bond's median. The formation energy is from the elements' crystals and molecules, whose runs had their own cutoff and k-meshes, with no correction. The electrons' responses are plain r²SCAN's. The spectrum is of independent electrons on a finer mesh, with the empty bands raised by HSE06's shift. Tauc's line is fitted where α is 30,000 to 200,000 per cm, and no gap is given where it ends well below the cells' lowest transitions. The index is at 633 nm, from ε∞ in a finite field, with that spectrum's dispersion.", "check_against_measurements": {"summary": "Against measurements on dense films and bulk glasses of oxides and oxynitrides, this method's mean error, and its root-mean-square error in a change, were: density 1% low and 5% (45 cases); Young's modulus 18% low and 21% (29 cases); index 1% high and 3% (34 cases); dielectric constant κ 3% low and 37% (76 cases); Tauc gap 13% low and 23% (31 cases, and 1 with no value). Over amorphous materials of all sorts, they were 1% high and 2% for 50 bond lengths, and 1% high and 13% for 53 coordination numbers. No formation energy or thermal conductivity was compared.", "properties": {"density": {"bar": "met", "least_change_taken_as_resolved": "12%"}, "Young's modulus": {"bar": "missed, with an error in a change of 21% (23% among films), against a bar of 11% and 64% for predicting no change", "least_change_taken_as_resolved": "26%"}, "refractive index": {"bar": "missed, with an error in a change of 4.1% among films, against a bar of 3.5% and 19% for predicting no change", "least_change_taken_as_resolved": "7%"}, "dielectric constant κ": {"bar": "missed, with an error in a change of 37% (45% among films), against a bar of 15% and 90% for predicting no change", "least_change_taken_as_resolved": "57%"}, "Tauc gap": {"bar": "missed, with an error in a change of 23%, against a bar of 9% and 39% for predicting no change", "least_change_taken_as_resolved": "26%"}, "mean bond length": {"bar": "missed, with an error in a change of 2.7% among films, against a bar of 2% and 22% for predicting no change", "least_change_taken_as_resolved": "4%"}, "mean coordination number": {"bar": "missed, with an error in a change of 13% (15% among films), against a bar of 10% and 69% for predicting no change", "least_change_taken_as_resolved": "17%"}}}, "atoms_in_the_cell": {"Na": 2, "O": 65, "Si": 32}, "density_g_per_cm3": 2.214, "youngs_modulus_gpa": 53.643, "mean_coordination": 4.029, "mean_bond_length_angstrom": 1.679, "formation_energy_ev_per_atom": -2.941, "static_dielectric_constant": 3.936, "refractive_index": 1.461, "tauc_gap_ev": 7.683, "bulk_modulus_gpa": 27.128, "shear_modulus_gpa": 22.916, "electronic_dielectric_constant": 2.113, "hse06_gap_between_levels_at_gamma_ev": 5.253, "failures": [], "structure_from_the_learned_potential": {"cubic_cell_side_angstrom": 11.504, "positions_angstrom": {"Na": [[1.886, 0.2, 8.512], [0.676, 3.312, 10.335]], "O": [[0.92, 1.726, 2.714], [8.78, 1.3, 5.937], [10.987, 2.137, 7.225], [4.955, 8.028, 11.054], [8.553, 9.347, 0.966], [7.766, 8.255, 6.672], [11.277, 10.999, 1.502], [9.565, 0.279, 8.187], [5.865, 8.256, 1.997], [5.701, 4.227, 4.726], [11.249, 5.212, 10.514], [11.484, 4.222, 3.434], [6.534, 11.021, 0.596], [10.126, 7.513, 11.409], [1.485, 3.814, 7.504], [8.797, 0.396, 1.449], [6.765, 10.529, 7.492], [6.086, 5.729, 2.622], [0.052, 9.09, 4.308], [4.454, 4.647, 0.011], [5.39, 7.139, 6.248], [2.211, 5.424, 1.37], [8.295, 3.639, 4.855], [10.07, 2.033, 3.796], [4.009, 6.162, 4.234], [0.892, 2.542, 5.155], [7.077, 7.57, 4.229], [4.131, 10.419, 7.037], [3.277, 7.753, 1.552], [11.369, 8.768, 6.829], [5.428, 3.332, 9.292], [5.72, 5.934, 9.64], [2.607, 2.958, 0.658], [3.31, 4.858, 9.147], [11.422, 10.124, 9.024], [10.829, 11.226, 5.899], [4.193, 10.096, 1.071], [1.061, 6.43, 4.711], [0.792, 7.543, 2.34], [4.018, 3.357, 7.087], [9.696, 11.115, 10.673], [11.089, 1.579, 0.384], [7.524, 5.71, 6.074], [5.778, 11.404, 5.206], [3.15, 8.233, 5.74], [2.492, 1.732, 9.849], [4.494, 1.101, 0.145], [7.549, 7.377, 10.927], [4.093, 4.069, 2.579], [10.336, 6.603, 4.016], [10.993, 4.589, 5.972], [8.785, 9.409, 8.83], [1.247, 7.338, 11.33], [6.674, 3.351, 6.962], [1.744, 10.408, 5.949], [7.349, 1.505, 3.782], [6.331, 8.368, 8.87], [0.041, 7.473, 9.113], [2.125, 9.053, 8.116], [5.179, 0.482, 2.668], [7.289, 10.518, 3.096], [3.108, 5.797, 6.711], [5.344, 1.177, 7.571], [2.087, 0.472, 0.681], [8.242, 7.006, 1.884]], "Si": [[0.2, 7.55, 3.819], [1.876, 7.009, 1.259], [0.083, 2.628, 3.736], [6.847, 7.153, 2.683], [3.34, 4.297, 1.153], [7.783, 10.628, 1.54], [5.06, 11.458, 1.119], [5.381, 2.782, 7.757], [8.675, 7.78, 0.515], [9.854, 10.565, 9.19], [7.03, 4.238, 5.66], [2.969, 4.47, 7.612], [11.287, 5.375, 4.575], [2.861, 9.48, 6.701], [2.966, 1.578, 11.332], [0.207, 9.887, 5.702], [7.422, 9.137, 7.983], [11.379, 6.748, 10.608], [10.063, 0.856, 6.786], [0.717, 0.836, 1.39], [6.373, 0.211, 3.735], [4.577, 8.529, 1.039], [0.348, 3.299, 6.49], [10.128, 0.238, 0.572], [5.515, 11.271, 6.804], [6.144, 7.41, 10.155], [8.634, 2.101, 4.535], [3.895, 6.792, 5.718], [4.954, 5.031, 3.536], [4.739, 4.68, 9.928], [6.948, 7.186, 5.788], [0.508, 8.753, 8.326]]}}, "structure_relaxed_by_dft": {"cubic_cell_side_angstrom": 11.417, "positions_angstrom": {"Na": [[2.156, 10.597, 9.886], [0.671, 3.157, 10.034]], "O": [[0.967, 1.787, 2.713], [8.648, 1.235, 5.902], [10.755, 2.261, 7.163], [4.844, 7.95, 10.874], [8.554, 9.234, 0.999], [7.73, 8.247, 6.557], [11.269, 10.924, 1.514], [9.621, 0.213, 8.13], [5.809, 8.185, 1.901], [5.653, 4.179, 4.692], [11.226, 5.075, 10.445], [11.337, 4.248, 3.397], [6.541, 10.916, 0.596], [10.037, 7.398, 11.217], [1.416, 3.848, 7.518], [8.783, 0.376, 1.512], [6.795, 10.527, 7.449], [5.973, 5.658, 2.56], [0.056, 9.126, 4.226], [4.443, 4.718, 0.052], [5.347, 7.103, 6.173], [2.146, 5.414, 1.353], [8.244, 3.6, 4.842], [10.002, 1.999, 3.779], [3.932, 6.093, 4.2], [0.87, 2.619, 5.15], [7.011, 7.51, 4.136], [4.174, 10.272, 7.055], [3.203, 7.744, 1.501], [11.244, 8.813, 6.755], [5.34, 3.291, 9.284], [5.694, 5.887, 9.491], [2.583, 2.993, 0.485], [3.246, 4.85, 9.135], [11.363, 9.88, 9.131], [10.798, 11.271, 5.782], [4.156, 10.043, 0.895], [1.044, 6.47, 4.603], [0.699, 7.555, 2.228], [3.97, 3.396, 7.053], [9.632, 11.035, 10.631], [11.048, 1.59, 0.396], [7.482, 5.69, 6.019], [5.709, 11.317, 5.183], [3.113, 8.214, 5.661], [2.5, 1.458, 9.709], [4.536, 1.16, 0.136], [7.453, 7.383, 10.803], [3.984, 3.992, 2.56], [10.208, 6.655, 3.966], [10.894, 4.687, 5.941], [8.737, 9.3, 8.792], [1.233, 7.309, 11.141], [6.615, 3.358, 6.959], [1.776, 10.376, 5.884], [7.272, 1.491, 3.718], [6.256, 8.338, 8.723], [0.035, 7.261, 8.903], [2.107, 8.932, 8.058], [5.115, 0.412, 2.642], [7.241, 10.395, 3.108], [3.042, 5.82, 6.698], [5.281, 1.185, 7.538], [2.145, 0.489, 0.701], [8.158, 6.866, 1.8]], "Si": [[0.16, 7.588, 3.733], [1.807, 6.991, 1.191], [0.074, 2.661, 3.726], [6.769, 7.061, 2.605], [3.282, 4.298, 1.122], [7.774, 10.514, 1.567], [5.061, 11.381, 1.073], [5.31, 2.778, 7.731], [8.616, 7.685, 0.466], [9.824, 10.434, 9.169], [6.979, 4.211, 5.638], [2.905, 4.488, 7.591], [11.165, 5.424, 4.52], [2.854, 9.447, 6.663], [2.998, 1.577, 11.185], [0.236, 9.919, 5.625], [7.398, 9.101, 7.89], [11.297, 6.617, 10.438], [9.982, 0.89, 6.735], [0.769, 0.872, 1.409], [6.313, 0.185, 3.718], [4.519, 8.464, 0.955], [0.287, 3.37, 6.474], [10.093, 0.246, 0.605], [5.489, 11.198, 6.788], [6.074, 7.374, 9.995], [8.554, 2.059, 4.504], [3.839, 6.771, 5.667], [4.87, 4.955, 3.509], [4.696, 4.675, 9.874], [6.902, 7.157, 5.706], [0.486, 8.614, 8.223]]}}, "run_times": ["melt and quench on the learned potential PET-MAD-S 1.6 (with VASP's single points, to correct its pressure), 4 runs (99 to 102 atoms): 4,006 to 8,497 s each on 4 vCPUs (AMD EPYC, Intel Xeon).", "r²SCAN+rVV10 relaxation in VASP, 6 runs (99 to 102 atoms): 302 to 2,303 s each on 16 vCPUs (AMD EPYC, Intel Xeon).", "r²SCAN response to a field in VASP, 4 runs (99 to 102 atoms): 819 to 1,619 s each on 16 vCPUs (AMD EPYC, Intel Xeon).", "r²SCAN response to a field in VASP (again, by damped steps, as the Born charges had missed their sum rule), 3 runs (99 to 102 atoms): 1,059 to 3,161 s each on 16 vCPUs (AMD EPYC, Intel Xeon).", "r²SCAN+rVV10 force constants in VASP, 4 runs (99 to 102 atoms): 757 to 1,441 s each on 16 vCPUs (AMD EPYC).", "r²SCAN+rVV10 elastic constants in VASP, 6 runs (99 to 102 atoms): 1,124 to 2,018 s each on 16 vCPUs (AMD EPYC, Intel Xeon).", "HSE06 levels in VASP, 4 runs (99 to 102 atoms): 102 to 209 s each on 16 vCPUs (AMD EPYC).", "r²SCAN optical spectrum in VASP, 4 runs (99 to 102 atoms): 504 to 681 s each on 16 vCPUs (AMD EPYC, Intel Xeon).", "melt and quench on the learned potential PET-MAD-S 1.6, 2 runs (99 atoms): 2,858 to 9,451 s each on 4 vCPUs (AMD EPYC, Intel Xeon)."]}